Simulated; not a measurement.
{"formula": "Rb3Tl3CoBr8", "space_group": "R-3m", "property": "effective masses", "method": {"name": "r²SCAN+U+rVV10 without spin–orbit coupling or phonons, as the bare bands' conductivity masses, averaged over each edge's carriers at 300 K", "program": "The DFT code and BoltzTraP2 26.3.1"}, "notes": ["A carrier's mass is the harmonic mean over directions.", "The distance to the next band is the least at one k-point, among the states within 0.1 eV of the edge.", "A density-of-states mass is that of one band with both spins which would hold as many carriers.", "Spin–orbit coupling on its heavy atoms can change the masses markedly.", "The moments are held in their order, which a real crystal may have lost at 300 K. Another order, even of nearly the same energy, can halve or double a heavy mass.", "These masses can depend strongly on the U, and with the same U two codes differed by a quarter in one of our tests. Real carriers in such a crystal may hop as small polarons, which are left out.", "Coordinates of k are in the reciprocal axes of the conventional cell.", "The remaining notes are on the crystal's structure and ground state.", "In our tests on five chlorides and bromides, the gap in r²SCAN with a U was up to 1.5 eV too narrow.", "r²SCAN+U+rVV10 can choose the wrong magnetic order, or give one to a crystal that really has none."], "caution": "Some of these results are doubtful; see the notes after them.", "values": {"electron_mass_mₑ": 31, "electron_masses_by_direction_mₑ": {"in the ab plane": 35, "along c": 25}, "electron_density_of_states_mass_mₑ": 6.0, "effective_density_of_conduction_states_at_300_K_per_cm3": 3.7e+20, "conduction_bottom_at": "zone-boundary point k = (0, 0, 1.5)", "distance_to_the_next_conduction_band_of_its_spin_eV": 0.31, "distance_to_the_conduction_bottom_of_the_other_spin_eV": 1.05, "hole_mass_mₑ": 1.8, "hole_masses_by_direction_mₑ": {"in the ab plane": 2.9, "along c": 0.99}, "hole_density_of_states_mass_mₑ": 2.5, "effective_density_of_valence_states_at_300_K_per_cm3": 1e+20, "valence_top_at": "zone-boundary point k = (0, 0, 1.5)", "distance_to_the_next_valence_band_of_its_spin_eV": 0.01, "distance_to_the_valence_top_of_the_other_spin_eV": 0.03}, "structure": {"cell": {"a": 9.463, "c": 22.345}, "sites": [["Rb", "9d", 0.5, 0, 0.5], ["Tl", "9e", 0.5, 0, 0], ["Co", "3b", 0, 0, 0.5], ["Br", "6c", 0, 0, 0.2522], ["Br", "18h", 0.1329, 0.8671, 0.5684]], "relaxed_in": "r²SCAN+U+rVV10 (U = 2.3 eV on Co)", "starting_structure": "a calculated one from the Alexandria database"}, "ground_state": {"method": "r²SCAN+U+rVV10", "program": "dft", "energy_above_hull_meV_per_atom": 73, "magnetic_order": "ferromagnetic", "kind_of_order_is_decided_in_this_method": false}, "notes_on_the_results": {"notes": ["The remaining notes are on the crystal's structure and ground state.", "The magnetic order is undecided, since the lowest states are too close to rank with confidence. The spins lie 9.2 Å or more apart and hardly couple, so they would be paramagnetic at all but the lowest temperatures."], "on_the_method": {"known_error": "We have no test on magnets or on bands as narrow as its electrons', whose masses depend strongly on the functional and the U, and whose real carriers often hop as small polarons."}}, "run_times": {"this_property": ["r²SCAN+U+rVV10 single point with band energies, 6 runs (15 atoms, 4×4×4 k-mesh, spin-polarised): from 17 s (bands at 16 k-points) to 2.2 min (bands at 320 k-points) on 16 vCPUs (Intel Xeon), summing to 6.9 min.", "BoltzTraP2, band interpolation and Boltzmann transport (15 atoms, 9 bands, 468 irreducible k-points): 12 s on 4 vCPUs (AMD EPYC).", "Together these used 1.8 vCPU-hours."]}}